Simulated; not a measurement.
{"formula": "Hg2NbBr5", "space_group": "I4mm", "property": "relaxed structure and formation energy", "method": {"name": "r²SCAN+rVV10", "program": "our DFT code", "known_error": "On crystals of molecules or chains in our tests, it missed measured formation enthalpies by 0.07 eV per atom and volumes by 3% on average. Its competing phases and elements may have used any of our builds. Put on one zero, their energies agreed within 0.13 meV per atom in nine of ten, but about one magnetic run in fifty ended in another state."}, "notes": ["The values with spin–orbit coupling rest on a further run, with no atom moved and the spins started along c. All the others leave it out. In our tests on six compounds, our DFT code and VASP differed by 0.01 eV per atom on average in the coupling's effect on the formation energy.", "The hull is built from a list of measured and predicted phases of these elements, in the same method. Most of those were relaxed by a learned potential and then loosely by DFT, which in a few left the potential's cell as it was.", "In our tests the cohesive energies of 22 transition metals missed by 0.4 eV per atom on average, and a compound carries its elements' errors in proportion.", "The states at the Fermi level are averaged over about 0.1 eV.", "A label such as Br1 counts that element's sites, in the structure's order.", "Our list of phases has no other structure of this formula, so none was compared.", "Without a U, r²SCAN+rVV10 can turn an insulating oxide or halide with moments into a metal.", "r²SCAN+rVV10 can give a metal moments that are too large, or that the real one lacks, and can choose the wrong order."], "structure": {"cell": {"a": 9.4, "c": 5.814}, "sites": [["Hg", "4b", 0, 0.5, 0], ["Nb", "2a", 0, 0, 0.1455], ["Br", "2a", 0, 0, 0.5562], ["Br", "8c", 0.1821, 0.1821, 0.0448]], "relaxed_in": "r²SCAN+rVV10", "before_relaxation": {"source": "a calculated one from the Alexandria database", "space_group": "I4mm", "cell": {"a": 9.89, "c": 6.335}, "sites": [["Hg", "4b", 0, 0.5, 0], ["Nb", "2a", 0, 0, 0.1494], ["Br", "2a", 0, 0, 0.528], ["Br", "8c", 0.1725, 0.1725, 0.0466]]}}, "values": {"formation_energy_eV_per_atom": -0.679, "energy_above_hull_meV_per_atom": 118, "cohesive_energy_eV_per_atom": 2.64, "band_gap_eV": 0.0, "states_at_fermi_level_per_eV_per_atom": 0.22, "unenhanced_sommerfeld_coefficient_mJ_per_K2_per_mol_of_atoms": 0.51, "density_g_per_cm3": 5.78, "volume_Å3_per_atom": 32.11, "magnetic_order": "antiferromagnetic", "kind_of_order_is_decided_in_this_method": true, "net_moment_μB_per_formula_unit": 0.0, "formation_energy_with_spin_orbit_eV_per_atom": -0.665, "band_gap_with_spin_orbit_eV": 0.0, "states_at_fermi_level_with_spin_orbit_per_eV_per_atom": 0.22, "dimensions_of_bonding": 1, "is_polar": true, "nearest_neighbours_Å": {"Nb–Br": 2.39, "Hg–Hg": 2.91}, "neighbours": {"Hg": "2 Hg at 2.91 Å (180° apart)", "Nb": "5 Br (1 at 2.39 and 4 at 2.49 Å) [NbBr₅ square pyramid]", "Br1": "1 Nb at 2.39 Å", "Br2": "1 Nb at 2.49 Å"}, "lowest_mixture_of_other_formulas": [{"formula": "HgBr", "space_group": "I4/mmm", "share_of_atoms": 0.5, "formation_energy_eV_per_atom": -0.492, "structure_is_from": "the Materials Project"}, {"formula": "Nb3Br8", "space_group": "R-3m", "share_of_atoms": 0.344, "formation_energy_eV_per_atom": -1.123, "structure_is_from": "the Materials Project"}, {"formula": "NbBr4", "space_group": "C2/m", "share_of_atoms": 0.156, "formation_energy_eV_per_atom": -1.057, "structure_is_from": "the Materials Project"}], "energy_above_that_mixture_meV_per_atom": 118}, "notes_on_the_results": {"notes": ["DFT reaches this structure both by itself and after a learned potential has taken the relaxation's first steps. No distortion of lower symmetry was looked for, except any that an order of spins or orbitals brings, so the crystal may be unstable against one.", "The strongest bonds, judged by their lengths, form chains and separate NbBr₅ groups, and the shortest contact between those is Br–Br at 3.42 Å. That joins two of one kind of part, and not parts of different kinds.", "The formation energy is relative to solid Hg, bcc Nb and solid Br₂.", "Its electrons could fill whole bands, but these overlap the next by at least 0.81 eV."]}, "run_times": {"relaxation_and_ground_state": ["The learned potential PET-MAD, first guess at the structure, which DFT may not use (8 atoms): 12 s on 4 vCPUs (AMD EPYC).", "Our DFT code, r²SCAN+rVV10 single point, 15 runs: from 12 s (8 atoms, 81 k-points, light settings) to 43 s (8 atoms, 6×6×6 k-mesh, spin-polarised, light settings) on 4 vCPUs (Intel Xeon), summing to 6.3 min.", "Our DFT code, r²SCAN+rVV10 single point, 6 runs (spin-polarised, light settings): from 6 s (8 atoms, 6×6×6 k-mesh) to 22 s (16 atoms, 48 k-points) on 16 vCPUs, summing to 94 s.", "Our DFT code, r²SCAN+rVV10 relaxation, 10 runs (spin-polarised): from 7 s (8 atoms, 81 k-points, 4 steps) to 97 s (8 atoms, 360 k-points, 5 steps) on 16 vCPUs, summing to 5.8 min.", "Our DFT code, r²SCAN+rVV10 single point with band energies (16 atoms, 180 k-points, bands at 72 k-points, spin-polarised): 80 s on 16 vCPUs (Intel Xeon).", "Our DFT code, r²SCAN+rVV10 single point with density of states (16 atoms, 45 k-points, 360-point k-mesh for the density of states, spin-polarised): 43 s on 16 vCPUs (Intel Xeon).", "Our DFT code, r²SCAN+rVV10+SOC single point with density of states (16 atoms, 45 k-points, 360-point k-mesh for the density of states): 1.8 min on 16 vCPUs (Intel Xeon).", "Together these used 3.4 vCPU-hours."]}}